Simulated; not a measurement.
{"material": "amorphous Hf₅₇Zr₂₃Ta₁₅Si₅ oxide", "family": "amorphous high-κ oxides", "design": {"base": "Hf", "second": "Zr", "second_percent": 23, "third": "Si", "third_percent": 5, "fourth": "Ta", "fourth_percent": 15, "nitrogen": 0}, "nominal_atomic_percent": {"Hf": 18.54, "O": 67.48, "Si": 1.63, "Ta": 4.88, "Zr": 7.48}, "method": "One cell of this glass, which learned potentials quenched from the melt and DFT then relaxed. One cell's values scatter about the glass's. Springs kept the hot anions from pairing. So fast a quench leaves more disorder than a real glass has, and the composition may really crystallise or unmix. VASP then calculated the cells in r²SCAN+rVV10 at one k-point, without spin. A learned potential proposes how the ions follow a strain or a field, and directions in which it slides are pinned. That can leave one cell's modulus a fifth too high. The moduli are Voigt's averages, an upper bound. Neighbours are counted within 1.32 times the cation's usual distance to its three nearest anions, and their means are over the cations. The mean bond length averages each kind of bond's median. The formation energy is from the elements' crystals and molecules, with no correction. The electrons' responses are plain r²SCAN's. The spectrum is of independent electrons on a finer mesh, with the empty bands raised by HSE06's shift. Tauc's line is fitted where α is 30,000 to 200,000 per cm, and no gap is given where it ends well below the cells' lowest transitions. The index is at 633 nm, from ε∞ in a finite field, with that spectrum's dispersion.", "check_against_measurements": {"summary": "Against measurements on dense films and bulk glasses of oxides and oxynitrides, this method's mean error, and its root-mean-square error in a change, were: density 1% low and 5% (45 cases); Young's modulus 18% low and 21% (29 cases); index 1% high and 3% (34 cases); dielectric constant κ 3% low and 37% (76 cases); Tauc gap 13% low and 23% (31 cases, and 1 with no value). Over amorphous materials of all sorts, they were 1% high and 2% for 50 bond lengths, and 1% high and 13% for 53 coordination numbers. No formation energy or thermal conductivity was compared.", "properties": {"density": {"bar": "met", "least_change_taken_as_resolved": "12%"}, "Young's modulus": {"bar": "missed, with an error in a change of 21% (23% among films), against a bar of 11% and 64% for predicting no change", "least_change_taken_as_resolved": "26%"}, "refractive index": {"bar": "missed, with an error in a change of 4.1% among films, against a bar of 3.5% and 19% for predicting no change", "least_change_taken_as_resolved": "7%"}, "dielectric constant κ": {"bar": "missed, with an error in a change of 37% (45% among films), against a bar of 15% and 90% for predicting no change", "least_change_taken_as_resolved": "57%"}, "Tauc gap": {"bar": "missed, with an error in a change of 23%, against a bar of 9% and 39% for predicting no change", "least_change_taken_as_resolved": "26%"}, "mean bond length": {"bar": "missed, with an error in a change of 2.7% among films, against a bar of 2% and 22% for predicting no change", "least_change_taken_as_resolved": "4%"}, "mean coordination number": {"bar": "missed, with an error in a change of 13% (15% among films), against a bar of 10% and 69% for predicting no change", "least_change_taken_as_resolved": "17%"}}}, "atoms_in_the_cell": {"Hf": 19, "O": 69, "Si": 1, "Ta": 6, "Zr": 7}, "density_g_per_cm3": 8.208, "youngs_modulus_gpa": 135.214, "mean_coordination": 6.273, "mean_bond_length_angstrom": 2.084, "formation_energy_ev_per_atom": -3.562, "bulk_modulus_gpa": 144.85, "shear_modulus_gpa": 50.287, "failures": [], "structure_from_the_learned_potential": {"cubic_cell_side_angstrom": 10.831, "positions_angstrom": {"Hf": [[3.343, 7.593, 4.15], [2.627, 4.383, 6.466], [5.763, 9.35, 1.854], [8.923, 1.996, 5.84], [8.517, 7.282, 8.041], [4.829, 10.507, 4.828], [8.658, 9.582, 5.213], [10.233, 4.749, 3.365], [6.993, 6.58, 3.859], [0.295, 0.12, 2.304], [5.427, 3.289, 1.136], [2.4, 2.835, 2.883], [9.994, 0.083, 8.44], [5.639, 8.027, 6.586], [10.12, 4.423, 8.25], [5.906, 6.5, 0.155], [6.534, 4.948, 6.95], [7.676, 2.173, 9.514], [2.796, 9.912, 7.471]], "O": [[2.644, 6.083, 5.456], [0.903, 2.065, 1.729], [7.398, 6.338, 9.657], [10.37, 1.315, 10.091], [2.569, 0.298, 5.87], [1.423, 4.604, 3.13], [3.02, 5.128, 8.291], [4.774, 1.715, 4.993], [9.455, 1.229, 1.983], [2.066, 6.444, 10.452], [6.418, 3.48, 8.445], [9.117, 3.669, 10.038], [9.145, 2.326, 7.91], [3.217, 6.722, 2.319], [8.873, 0.015, 6.761], [8.772, 7.511, 0.827], [9.736, 8.164, 6.492], [4.445, 7.692, 10.437], [4.537, 2.343, 10.39], [8.511, 5.162, 7.34], [6.939, 4.753, 0.901], [1.985, 10.517, 1.188], [4.575, 4.886, 10.828], [10.409, 6.494, 4.358], [8.624, 5.832, 2.643], [9.54, 3.396, 4.568], [8.315, 0.709, 4.32], [3.515, 10.648, 9.308], [4.979, 10.484, 0.441], [6.962, 8.71, 8.055], [6.108, 7.273, 2.085], [7.717, 10.125, 1.67], [3.817, 1.781, 1.839], [5.239, 6.304, 7.691], [9.892, 6.121, 9.27], [6.923, 2.608, 6.037], [4.742, 4.071, 6.094], [10.237, 9.459, 1.171], [6.551, 9.552, 5.362], [6.007, 0.141, 3.114], [6.22, 0.952, 8.757], [5.222, 6.97, 4.717], [0.896, 3.88, 9.457], [2.269, 3.962, 0.892], [6.851, 4.782, 4.785], [2.225, 2.881, 5.084], [3.884, 8.879, 5.738], [0.641, 5.02, 6.809], [0.979, 10.463, 8.105], [9.488, 8.913, 9.149], [4.218, 9.256, 3.211], [10.206, 9.684, 3.755], [10.194, 4.146, 1.324], [1.956, 7.94, 7.626], [4.376, 8.653, 8.144], [1.501, 1.007, 3.739], [2.025, 1.894, 10.276], [6.739, 8.749, 10.718], [3.338, 2.694, 7.804], [4.393, 3.913, 3.068], [7.029, 1.993, 0.666], [0.13, 1.519, 6.062], [8.276, 0.134, 9.876], [7.329, 6.923, 6.175], [0.284, 6.59, 1.754], [1.525, 8.281, 4.608], [8.137, 8.189, 3.773], [4.816, 0.027, 6.973], [6.728, 2.749, 2.981]], "Si": [[1.528, 1.379, 5.329]], "Ta": [[7.668, 1.083, 2.457], [8.648, 9.301, 0.021], [0.221, 2.808, 0.07], [5.612, 3.335, 4.431], [1.944, 5.829, 1.357], [3.251, 0.665, 0.239]], "Zr": [[5.6, 9.878, 9.274], [0.725, 7.146, 5.973], [5.172, 1.989, 7.283], [9.847, 7.864, 2.677], [8.811, 5.459, 0.358], [3.313, 7.008, 8.9], [3.112, 3.639, 9.709]]}}, "structure_relaxed_by_dft": {"cubic_cell_side_angstrom": 10.812, "positions_angstrom": {"Hf": [[3.34, 7.585, 4.155], [2.618, 4.374, 6.45], [5.744, 9.329, 1.855], [8.89, 1.986, 5.826], [8.512, 7.267, 8.025], [4.819, 10.498, 4.817], [8.645, 9.589, 5.191], [10.213, 4.74, 3.365], [6.983, 6.568, 3.851], [0.303, 0.118, 2.281], [5.41, 3.296, 1.125], [2.407, 2.824, 2.868], [9.979, 0.035, 8.419], [5.633, 8.032, 6.583], [10.099, 4.395, 8.229], [5.907, 6.498, 0.156], [6.52, 4.949, 6.947], [7.677, 2.15, 9.484], [2.809, 9.898, 7.451]], "O": [[2.643, 6.073, 5.435], [0.897, 2.063, 1.729], [7.38, 6.328, 9.615], [10.324, 1.266, 10.073], [2.593, 0.302, 5.85], [1.422, 4.599, 3.126], [3.001, 5.12, 8.267], [4.755, 1.721, 4.978], [9.438, 1.226, 1.951], [2.078, 6.362, 10.427], [6.416, 3.476, 8.431], [9.105, 3.644, 10.031], [9.139, 2.332, 7.89], [3.203, 6.73, 2.315], [8.839, 0.02, 6.757], [8.728, 7.488, 0.845], [9.722, 8.158, 6.479], [4.428, 7.68, 10.439], [4.511, 2.347, 10.367], [8.506, 5.154, 7.325], [6.934, 4.75, 0.895], [1.986, 10.496, 1.164], [4.573, 4.882, 10.802], [10.395, 6.489, 4.349], [8.602, 5.81, 2.654], [9.527, 3.387, 4.571], [8.299, 0.712, 4.303], [3.524, 10.662, 9.272], [4.982, 10.47, 0.438], [6.97, 8.705, 8.051], [6.092, 7.256, 2.096], [7.707, 10.104, 1.661], [3.827, 1.767, 1.842], [5.209, 6.304, 7.684], [9.876, 6.097, 9.266], [6.899, 2.613, 6.023], [4.726, 4.077, 6.094], [10.22, 9.432, 1.161], [6.542, 9.533, 5.344], [6.0, 0.146, 3.105], [6.184, 0.979, 8.751], [5.218, 6.972, 4.723], [0.878, 3.874, 9.459], [2.308, 3.94, 0.923], [6.836, 4.782, 4.789], [2.212, 2.872, 5.074], [3.877, 8.867, 5.739], [0.636, 5.004, 6.798], [0.989, 10.442, 8.069], [9.497, 8.882, 9.148], [4.209, 9.249, 3.211], [10.195, 9.68, 3.745], [10.187, 4.142, 1.329], [1.965, 7.923, 7.608], [4.379, 8.653, 8.147], [1.515, 0.991, 3.714], [2.002, 1.901, 10.267], [6.719, 8.71, 10.715], [3.305, 2.689, 7.788], [4.385, 3.925, 3.047], [7.012, 1.984, 0.659], [0.117, 1.485, 6.021], [8.21, 0.103, 9.828], [7.319, 6.906, 6.184], [0.262, 6.566, 1.733], [1.52, 8.283, 4.614], [8.127, 8.178, 3.779], [4.843, 0.021, 6.955], [6.717, 2.755, 2.975]], "Si": [[1.529, 1.363, 5.306]], "Ta": [[7.643, 1.095, 2.431], [8.625, 9.271, 0.036], [0.193, 2.775, 0.072], [5.596, 3.338, 4.424], [1.937, 5.803, 1.376], [3.261, 0.671, 0.222]], "Zr": [[5.623, 9.879, 9.254], [0.727, 7.135, 5.975], [5.144, 2.007, 7.282], [9.837, 7.85, 2.688], [8.814, 5.449, 0.352], [3.316, 6.997, 8.885], [3.077, 3.665, 9.708]]}}, "run_times": ["melt and quench on the learned potential PET-MAD-S 1.6 (with VASP's single points, to correct its pressure), 6 runs (99 to 102 atoms): 4,873 to 5,594 s each on 4 vCPUs (AMD EPYC).", "r²SCAN+rVV10 relaxation in VASP, 6 runs (99 to 102 atoms): 258 to 950 s each on 16 vCPUs (AMD EPYC, Intel Xeon).", "r²SCAN response to a field in VASP, 4 runs (99 to 101 atoms): 1,761 to 1,991 s each on 16 vCPUs (AMD EPYC).", "r²SCAN+rVV10 force constants in VASP, 4 runs (99 to 101 atoms): 506 to 802 s each on 16 vCPUs (AMD EPYC, Intel Xeon).", "r²SCAN+rVV10 elastic constants in VASP, 5 runs (99 to 102 atoms): 724 to 1,713 s each on 16 vCPUs (AMD EPYC, Intel Xeon).", "HSE06 levels in VASP, 4 runs (99 to 101 atoms): 210 to 270 s each on 16 vCPUs (AMD EPYC).", "r²SCAN optical spectrum in VASP, 4 runs (99 to 101 atoms): 507 to 864 s each on 16 vCPUs (AMD EPYC, Intel Xeon).", "r²SCAN+rVV10 elastic constants in VASP, with no result: 1,006 s on 16 vCPUs (AMD EPYC)."]}